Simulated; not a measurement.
{"formula": "CaNi2O3(O2)", "space_group": "Pmmn", "property": "orbital make-up of the electronic states", "method": {"name": "r²SCAN+U (U = 2.4 eV on Ni), with Löwdin's projections of the states", "program": "our DFT code", "known_error": "In our tests on eleven compounds of Cr to Ni, VASP's U, which acts on other orbitals than our DFT code's, gave the d states 1 to 9 points more of the valence edge, in one made the lowest empty state another band's, and moved the d states' centre up by up to 0.4 eV and the anion's p down by up to 0.6 in the five where those were compared, while another choice of orbitals often changes a share by 10 to 60% of itself."}, "notes": ["Our DFT code projects the states on free atoms' orbitals, made orthogonal by Löwdin's method, and our own script averages over energy, so counts and shares are approximate.", "A shell's centre is the mean energy of the middle 80% of its filled states, over all its element's atoms, and its marks are the means around their 10% and 90% points. Its count includes its share of the bonds, so a formally empty shell has one too.", "What a shell has below the lowest energy that is counted, as in the 2s bands of N, O and F, is left out, so its count can be short.", "Energies are from the valence-band top, and states are counted down to −12 eV. A shell may have gaps between its marks, so its centre is a mean and needn't be a level. Weight in a distant band can pull a mark far out, and the centre too.", "The U lowers the filled states of the shell that it acts on and raises the empty ones, so these figures depend on its size.", "The shares of the highest filled and the lowest empty state are means over any states that are degenerate with them. Those within 0.3 eV can differ, since a flatter band nearby can outweigh that state.", "The rest of the states lies in shells that aren't named, such as most elements' outer s, or in no orbital, as between the atoms. Most metals' empty p shells aren't projected on, so their neighbours' counts and shares take in part of that weight.", "The empty d shell of Ca is projected on for the shares, and not for the counts.", "The d shell of Ca is wide enough to take in part of the neighbours' states, so its weight in the filled states can be too high.", "The remaining notes are on the crystal's structure and ground state.", "In our tests on oxides, the gap in r²SCAN with a U missed measured ones by 0.5 eV on average, and was about as often too wide as too narrow.", "r²SCAN+U can choose the wrong magnetic order, or give one to a crystal that really has none."], "caution": "The crystal's structure or ground state is in some doubt; see the notes after the results.", "structure": {"origin_choice": 2, "cell": {"a": 3.633, "b": 10.413, "c": 5.433}, "sites": [["Ca", "2a", 0.25, 0.25, 0.0584], ["Ni", "4e", 0.25, 0.6002, 0.5134], ["O", "2b", 0.25, 0.75, 0.6811], ["O", "4e", 0.25, 0.068, 0.3955], ["O", "4e", 0.25, 0.6792, 0.1881]], "relaxed_in": "r²SCAN+U (U = 2.4 eV on Ni)", "starting_structure": "a calculated one from the Alexandria database"}, "values": {"filled_shells": {"Ni 3d": {"electrons_per_atom": 8.0, "centre_eV": -3.7, "lower_mark_eV": -6.0, "upper_mark_eV": -1.3}, "O 2p": {"electrons_per_atom": 4.9, "centre_eV": -3.44, "lower_mark_eV": -6.3, "upper_mark_eV": -0.7}}, "shares_within_0.3_eV_of_the_valence_band_top_percent": {"O 2p": 78, "Ni 3d": 17, "Ca 3d": 4, "the rest": 1}, "shares_within_0.3_eV_of_the_conduction_band_bottom_percent": {"Ni 3d": 50, "O 2p": 41, "Ca 3d": 2, "the rest": 7}, "shares_of_the_highest_filled_state_percent": {"O 2p": 77, "Ni 3d": 20, "Ca 3d": 3, "the rest": 1}, "shares_of_the_lowest_empty_state_percent": {"Ni 3d": 53, "O 2p": 38, "Ca 3d": 1, "the rest": 9}}, "ground_state": {"method": "r²SCAN+U", "program": "our DFT code", "energy_above_hull_meV_per_atom": 124, "magnetic_order": "antiferromagnetic"}, "notes_on_the_results": {"notes": ["The remaining notes are on the crystal's structure and ground state.", "The electrons with a U may settle in several states, and this is the lowest that a search found in this cell."]}, "run_times": {"this_property": ["Our DFT code, r²SCAN+U single point with density of states, 2 runs (32 atoms, 75 k-points, 600-point k-mesh for the density of states, spin-polarised): 7.7 to 8.0 min each on 16 vCPUs (AMD EPYC).", "Of these, the runs added for the analysis of the shells (methods run: r²SCAN+U) used 2.0 vCPU-hours.", "Of these, the runs added for the analysis of the band edges (methods run: r²SCAN+U) used 2.1 vCPU-hours.", "A calculation may also rest on runs that weren't added for it."]}}